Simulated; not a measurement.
{"material": "La₃Se₄ on N-terminated diamond(001)", "family": "contacts to diamond", "design": {"semiconductor": "diamond", "face": "(001)", "contact": "La3Se4", "termination": "N"}, "name": "La₃Se₄ on N-terminated diamond(001)", "semiconductor": "diamond", "semiconductor_face": "(001)", "contact": "La3Se4", "contact_structure": "relaxed from COD 1537932", "contact_space_group": "I-43d", "spin": "none, so any magnetic order is left out", "terminating_element": "N", "segregated_element": null, "method": "Periodic cells of alternating semiconductor and contact, each with two interfaces and its own orientation of the contact, which takes the strain. The learned potential PET-MAD chose each cell's endings and arrangement. Our DFT code then relaxed all but the semiconductor's middle in r²SCAN (PAW, 480 eV). A barrier joins r²SCAN's Fermi level to the bulk's HSE06 band edges through the electrostatic potential in that middle, with spin–orbit coupling in the valence edge. It and the interface energy are means of the cell's two interfaces. The interface energy is against the bulk semiconductor and the strained contact, whose strain energy is the learned potential's, at the chemical potentials given, which are in the middle of any range that is left free, and against the pure element for any added atoms. That with no reservoir has each cell at the potentials that favour it least, of those that the two crystals allow. A relaxation has settled once its forces are under 0.12 eV/Å and the next step promises under 0.03 eV, or once they are under 0.35 eV/Å and two steps have gained under 0.03 eV.", "check_against_measurements": {"summary": "This method failed its comparison with measurements on such contacts. Against published hole barriers of 38 contacts on bare or terminated diamond, it was 0.62 eV off (root mean square), and 0.31 eV too high on average. The difference between two contacts or terminations was 0.66 eV off, which ties with the 0.67 eV of predicting none. Compounds and interface energies are unchecked. That comparison came before terminated faces were made to keep their order, and a rerun of most of those cases was no better. The calculated gap is 5.30 eV, against a measured 5.47 (as quoted by Baumann and Nemanich, Journal of Applied Physics 83, 2072, 1998). So these values are this method's, and aren't known to be a real contact's.", "properties": {}}, "notes": ["with one cell, the barrier is that of the arrangement found, and another search could give a different one", "every interface is clean and at 0 K; the search lets the outer 3 to 4 Å of each crystal mix, which for a reactive metal can take up most or all of the contact, as that may be only 11 Å thick", "the search is short and can miss the lowest arrangement, and the barriers have no image lowering or band bending", "the k-mesh is shifted to leave out the zone's centre, so states at a band's very edge aren't sampled; a negative barrier means that the Fermi level lies in the band, and its size is rough", "VASP supplied the band edges' small steps from the k-mesh to the true extrema, and the spin–orbit shift", "each face has one terminating atom for each of its outer atoms, and the search favoured arrangements that keep that layer on it under the contact"], "electron_barrier_eV": 3.46, "hole_barrier_eV": 1.83, "hse06_band_gap_eV": 5.3, "interface_energy_J_per_m2": 2.37, "interface_energy_with_no_reservoir_J_per_m2": 3.5, "values_are": "means over the cells", "cells_without_a_result": 0, "barrier_standard_error_eV": 0.17, "barrier_standard_error_is": "from the 0.17 eV by which such a contact's cells usually scatter", "chemical_potentials_against_the_elements_eV": {"C": 0.0, "La": -2.69, "Se": -2.02}, "cells": [{"contact_face": "(110)", "contact_strains_percent": [1.6, -4.2], "area_angstrom2": 57.1, "formula": "C180La15N18Se16", "electron_barrier_eV": 3.46, "hole_barrier_eV": 1.83, "interface_energy_J_per_m2": 2.37, "k_mesh": [4, 4, 1], "largest_force_eV_per_angstrom": 0.345, "relaxation_settled": true, "thickest_mixed_layer_angstrom": 0.0, "contact_atoms": 31, "contact_atoms_over_3.6_angstrom_from_the_semiconductors": 25, "structure_from_the_learned_potential": {"lattice_angstrom": [[-7.553, 0.0, 0.0], [-2.518, -7.553, 0.0], [2.756, -1.897, 36.461]], "species": ["La", "Se", "Se", "Se", "La", "La", "La", "N", "N", "N", "N", "N", "N", "N", "N", "N", "C", "C", "C", "C", "C", "C", "C", "C", "C", "C", "C", "C", "C", "C", "C", "C", "C", "C", "C", "C", "C", "C", "C", "C", "C", "C", "C", "C", "C", "C", "C", "C", "C", "C", "C", "C", "C", "C", "C", "C", "C", "C", "C", "C", "C", "C", "C", "C", "C", "C", "C", "C", "C", "C", "C", "C", "C", "C", "C", "C", "C", "C", "C", "C", "C", "C", "C", "C", "C", "C", "C", "C", "C", "C", "C", "C", "C", "C", "C", "C", "C", "C", "C", "C", "C", "C", "C", "C", "C", "C", "C", "C", "C", "C", "C", "C", "C", "C", "C", "C", "C", "C", "C", "C", "C", "C", "C", "C", "C", "C", "C", "C", "C", "C", "C", "C", "C", "C", "C", "C", "C", "C", "C", "C", "C", "C", "C", "C", "C", "C", "C", "C", "C", "C", "C", "C", "C", "C", "C", "C", "C", "C", "C", "C", "C", "C", "C", "C", "C", "C", "C", "C", "C", "C", "C", "C", "C", "C", "C", "C", "C", "C", "C", "C", "C", "C", "C", "C", "C", "C", "C", "C", "C", "C", "C", "C", "C", "C", "C", "C", "N", "N", "N", "N", "N", "N", "N", "N", "N", "La", "La", "La", "Se", "Se", "Se", "Se", "La", "La", "Se", "La", "Se", "Se", "La", "Se", "La", "Se", "La", "Se", "Se", "La", "Se", "La", "Se"], "cartesian_positions_angstrom": [[-8.948, -4.736, -13.878], [-7.386, -7.023, -12.635], [-3.683, -6.585, -12.79], [-7.448, -2.915, -12.022], [-5.577, -5.105, -10.68], [-2.576, -2.452, -10.552], [-7.084, 0.002, -10.564], [-3.788, -6.288, -8.909], [-3.794, -3.785, -8.882], [-1.242, -1.238, -8.882], [-8.79, -3.762, -8.851], [-6.326, -3.79, -8.819], [-6.328, -6.301, -8.828], [-3.809, -1.251, -8.842], [-8.772, -6.271, -8.813], [-6.251, -1.269, -8.801], [-3.762, -5.046, -8.053], [-1.276, 0.012, -8.047], [-3.784, -0.002, -8.021], [-8.795, -5.015, -8.027], [-6.29, -2.522, -8.019], [-1.238, -2.515, -8.017], [-3.795, -2.505, -8.014], [-6.305, -5.038, -7.983], [-8.791, -7.548, -7.969], [-2.514, -5.028, -7.123], [-2.514, -0.001, -7.114], [-2.516, -2.524, -7.113], [-5.026, -5.039, -7.112], [-5.035, -2.531, -7.101], [-7.547, -2.51, -7.104], [-0.008, 0.006, -7.11], [-7.552, -5.032, -7.088], [-7.546, -7.555, -7.086], [-5.03, -6.294, -6.231], [-2.512, -3.78, -6.225], [-2.523, -6.289, -6.232], [-2.515, -1.264, -6.233], [-5.029, -3.784, -6.224], [-7.55, -3.772, -6.222], [-7.558, -1.255, -6.224], [-7.55, -6.295, -6.211], [-5.036, -1.264, -6.218], [-3.776, -6.29, -5.338], [-6.288, -6.297, -5.332], [-3.773, -3.777, -5.337], [-8.816, -6.296, -5.336], [-3.774, -1.264, -5.34], [-6.29, -3.78, -5.334], [-6.296, -1.262, -5.331], [-1.26, -1.258, -5.333], [-1.252, -3.776, -5.333], [-3.776, -7.549, -4.45], [-6.294, -7.56, -4.448], [-3.778, -5.033, -4.448], [-3.774, -2.518, -4.449], [-6.296, -2.522, -4.446], [-8.812, -5.038, -4.449], [-6.296, -0.0, -4.448], [-6.292, -5.037, -4.447], [-1.26, -2.518, -4.447], [-2.518, -5.036, -3.561], [-2.518, -2.518, -3.561], [-7.553, -5.036, -3.561], [-7.553, -2.518, -3.561], [-7.553, 0.0, -3.561], [-5.036, -5.036, -3.561], [-5.036, -2.518, -3.561], [-5.036, 0.0, -3.561], [-2.518, 0.0, -3.561], [-2.518, -3.777, -2.67], [-2.518, -1.259, -2.67], [-7.553, -3.777, -2.67], [-7.553, -1.259, -2.67], [-2.518, -6.294, -2.67], [-5.036, -3.777, -2.67], [-5.036, -1.259, -2.67], [-7.553, -6.294, -2.67], [-5.036, -6.294, -2.67], [-8.812, -6.294, -1.78], [-1.259, -3.777, -1.78], [-6.294, -6.294, -1.78], [-6.294, -3.777, -1.78], [-6.294, -1.259, -1.78], [-3.777, -6.294, -1.78], [-3.777, -3.777, -1.78], [-3.777, -1.259, -1.78], [-1.259, -1.259, -1.78], [-8.812, -5.036, -0.89], [-1.259, -2.518, -0.89], [-6.294, -5.036, -0.89], [-6.294, -2.518, -0.89], [-6.294, 0.0, -0.89], [-3.777, -5.036, -0.89], [-3.777, -2.518, -0.89], [-3.777, 0.0, -0.89], [-1.259, 0.0, -0.89], [-7.553, -7.553, 0.0], [-7.553, -5.036, 0.0], [-5.036, -7.553, 0.0], [-5.036, -5.036, 0.0], [-5.036, -2.518, 0.0], [-2.518, -7.553, 0.0], [-2.518, -5.036, 0.0], [-2.518, -2.518, 0.0], [-7.553, -2.518, 0.0], [-7.553, -6.294, 0.89], [-7.553, -3.777, 0.89], [-5.036, -6.294, 0.89], [-5.036, -3.777, 0.89], [-5.036, -1.259, 0.89], [-2.518, -6.294, 0.89], [-2.518, -3.777, 0.89], [-2.518, -1.259, 0.89], [-7.553, -1.259, 0.89], [-3.777, -1.259, 1.78], [-6.294, -6.294, 1.78], [-1.259, -1.259, 1.78], [-3.777, -6.294, 1.78], [-3.777, -3.777, 1.78], [-6.294, -1.259, 1.78], [-8.812, -6.294, 1.78], [-8.812, -3.777, 1.78], [-6.294, -3.777, 1.78], [-6.294, -7.553, 2.67], [-6.294, -5.036, 2.67], [-3.777, -7.553, 2.67], [-3.777, -5.036, 2.67], [-3.777, -2.518, 2.67], [-8.812, -7.553, 2.67], [-8.812, -5.036, 2.67], [-1.259, -2.518, 2.67], [-6.294, -2.518, 2.67], [-2.518, -2.518, 3.561], [-2.518, 0.0, 3.561], [-7.553, -2.518, 3.561], [-2.518, -7.553, 3.561], [-2.518, -5.036, 3.561], [-5.036, -2.518, 3.561], [-7.553, -7.553, 3.561], [-7.553, -5.036, 3.561], [-5.036, -5.036, 3.561], [-2.524, -3.777, 4.448], [-5.034, -6.295, 4.451], [-2.52, -1.259, 4.454], [-7.553, -3.778, 4.45], [-7.557, -6.293, 4.448], [-2.521, -6.294, 4.453], [-5.032, -3.776, 4.448], [-5.035, -1.26, 4.446], [-7.549, -1.259, 4.453], [-6.296, -6.302, 5.337], [-3.78, -1.264, 5.339], [-8.816, -3.775, 5.338], [-6.292, -3.781, 5.336], [-8.815, -6.296, 5.344], [-1.258, -1.26, 5.34], [-3.777, -3.773, 5.344], [-3.778, -6.296, 5.346], [-6.29, -1.26, 5.343], [-6.298, -5.04, 6.221], [-6.291, -7.561, 6.228], [-6.3, -2.523, 6.224], [-8.816, -7.553, 6.234], [-1.261, -0.002, 6.232], [-1.255, -2.519, 6.231], [-3.776, -5.036, 6.227], [-8.808, -5.033, 6.232], [-3.778, -2.518, 6.234], [-5.041, -2.524, 7.107], [-2.517, -0.009, 7.127], [-7.55, -5.032, 7.118], [-2.523, -7.55, 7.131], [-7.552, -7.55, 7.114], [-5.037, -5.036, 7.111], [-7.554, -2.515, 7.128], [-2.519, -5.036, 7.122], [-2.514, -2.522, 7.123], [-5.037, -1.262, 7.98], [-5.031, -3.78, 7.994], [-7.545, -6.283, 7.997], [-7.556, -3.772, 8.003], [-2.519, -1.271, 8.01], [-5.038, -6.296, 8.003], [-2.518, -6.288, 8.012], [-7.55, -1.255, 8.019], [-2.523, -3.782, 8.017], [-3.796, -1.26, 8.883], [-6.277, -3.765, 8.889], [-8.784, -6.294, 8.901], [-3.803, -6.287, 8.922], [-6.273, -1.245, 8.922], [-3.79, -3.788, 8.935], [-1.269, -3.764, 8.931], [-6.295, -6.285, 8.927], [-1.254, -1.263, 8.941], [-3.805, -0.001, 9.714], [-6.256, -2.498, 9.724], [-3.814, -2.527, 9.726], [-6.244, 0.002, 9.729], [-3.811, -5.044, 9.755], [-6.273, -5.015, 9.733], [-8.779, -5.009, 9.762], [-1.296, -0.023, 9.779], [-1.27, -2.508, 9.795], [-2.431, -6.348, 11.416], [-7.276, -3.676, 11.506], [-3.072, -1.276, 11.57], [-7.136, -6.49, 12.907], [-2.51, -3.957, 13.33], [-0.967, -0.433, 13.704], [-6.033, -2.752, 14.439], [-4.98, -5.517, 14.684], [-8.635, -7.286, 15.361], [-3.442, -0.932, 16.202], [-1.196, -2.874, 15.816], [-6.991, -5.175, 16.995], [-3.11, -5.179, 16.978], [-4.96, -2.871, 17.917], [-7.278, -0.971, 17.841], [-4.95, -7.107, 18.601], [-2.188, -2.806, 19.483], [-8.729, -5.619, 19.463], [-5.969, -4.368, 20.326], [-4.763, -0.661, 20.267], [-7.517, -1.896, 21.406], [-3.443, -6.614, 21.113], [-3.599, -3.419, 22.102], [-8.461, -4.622, 22.817]]}, "structure_relaxed_in_r2scan": {"lattice_angstrom": [[-7.553, 0.0, 0.0], [-2.518, -7.553, 0.0], [2.681, -2.073, 36.578]], "species": ["La", "Se", "Se", "Se", "La", "La", "La", "N", "N", "N", "N", "N", "N", "N", "N", "N", "C", "C", "C", "C", "C", "C", "C", "C", "C", "C", "C", "C", "C", "C", "C", "C", "C", "C", "C", "C", "C", "C", "C", "C", "C", "C", "C", "C", "C", "C", "C", "C", "C", "C", "C", "C", "C", "C", "C", "C", "C", "C", "C", "C", "C", "C", "C", "C", "C", "C", "C", "C", "C", "C", "C", "C", "C", "C", "C", "C", "C", "C", "C", "C", "C", "C", "C", "C", "C", "C", "C", "C", "C", "C", "C", "C", "C", "C", "C", "C", "C", "C", "C", "C", "C", "C", "C", "C", "C", "C", "C", "C", "C", "C", "C", "C", "C", "C", "C", "C", "C", "C", "C", "C", "C", "C", "C", "C", "C", "C", "C", "C", "C", "C", "C", "C", "C", "C", "C", "C", "C", "C", "C", "C", "C", "C", "C", "C", "C", "C", "C", "C", "C", "C", "C", "C", "C", "C", "C", "C", "C", "C", "C", "C", "C", "C", "C", "C", "C", "C", "C", "C", "C", "C", "C", "C", "C", "C", "C", "C", "C", "C", "C", "C", "C", "C", "C", "C", "C", "C", "C", "C", "C", "C", "C", "C", "C", "C", "C", "C", "N", "N", "N", "N", "N", "N", "N", "N", "N", "La", "La", "La", "Se", "Se", "Se", "Se", "La", "La", "Se", "La", "Se", "Se", "La", "Se", "La", "Se", "La", "Se", "Se", "La", "Se", "La", "Se"], "cartesian_positions_angstrom": [[-8.881, -4.598, -13.966], [-7.381, -6.893, -12.722], [-3.602, -6.321, -12.771], [-7.408, -2.844, -12.053], [-5.584, -5.1, -10.622], [-2.559, -2.477, -10.49], [-7.106, -0.004, -10.535], [-3.781, -6.295, -8.912], [-3.816, -3.79, -8.89], [-1.229, -1.249, -8.889], [-8.802, -3.77, -8.853], [-6.329, -3.775, -8.814], [-6.332, -6.299, -8.815], [-3.801, -1.258, -8.859], [-8.775, -6.279, -8.811], [-6.252, -1.266, -8.805], [-3.768, -5.046, -8.07], [-1.267, 0.004, -8.066], [-3.789, -0.007, -8.05], [-8.806, -5.026, -8.046], [-6.294, -2.514, -8.031], [-1.233, -2.524, -8.035], [-3.807, -2.51, -8.035], [-6.32, -5.029, -7.996], [-8.787, -7.554, -7.988], [-2.518, -5.035, -7.127], [-2.52, -0.003, -7.135], [-2.52, -2.519, -7.124], [-5.033, -5.043, -7.118], [-5.042, -2.533, -7.105], [-7.548, -2.515, -7.106], [-0.004, -0.002, -7.114], [-7.568, -5.034, -7.094], [-7.544, -7.554, -7.097], [-5.037, -6.3, -6.239], [-2.521, -3.775, -6.24], [-2.52, -6.298, -6.239], [-2.521, -1.26, -6.24], [-5.03, -3.788, -6.229], [-7.555, -3.774, -6.223], [-7.556, -1.258, -6.225], [-7.554, -6.295, -6.217], [-5.036, -1.263, -6.228], [-3.778, -6.295, -5.343], [-6.292, -6.29, -5.332], [-3.776, -3.779, -5.337], [-8.817, -6.297, -5.333], [-3.778, -1.259, -5.337], [-6.292, -3.78, -5.337], [-6.294, -1.258, -5.332], [-1.264, -1.262, -5.339], [-1.262, -3.78, -5.339], [-3.777, -7.554, -4.453], [-6.294, -7.551, -4.449], [-3.776, -5.038, -4.452], [-3.774, -2.518, -4.452], [-6.295, -2.521, -4.451], [-8.814, -5.037, -4.449], [-6.294, -0.001, -4.446], [-6.294, -5.032, -4.446], [-1.261, -2.521, -4.452], [-2.518, -5.036, -3.561], [-2.518, -2.518, -3.561], [-7.553, -5.036, -3.561], [-7.553, -2.518, -3.561], [-7.553, 0.0, -3.561], [-5.036, -5.036, -3.561], [-5.036, -2.518, -3.561], [-5.036, 0.0, -3.561], [-2.518, 0.0, -3.561], [-2.518, -3.777, -2.67], [-2.518, -1.259, -2.67], [-7.553, -3.777, -2.67], [-7.553, -1.259, -2.67], [-2.518, -6.294, -2.67], [-5.036, -3.777, -2.67], [-5.036, -1.259, -2.67], [-7.553, -6.294, -2.67], [-5.036, -6.294, -2.67], [-8.812, -6.294, -1.78], [-1.259, -3.777, -1.78], [-6.294, -6.294, -1.78], [-6.294, -3.777, -1.78], [-6.294, -1.259, -1.78], [-3.777, -6.294, -1.78], [-3.777, -3.777, -1.78], [-3.777, -1.259, -1.78], [-1.259, -1.259, -1.78], [-8.812, -5.036, -0.89], [-1.259, -2.518, -0.89], [-6.294, -5.036, -0.89], [-6.294, -2.518, -0.89], [-6.294, 0.0, -0.89], [-3.777, -5.036, -0.89], [-3.777, -2.518, -0.89], [-3.777, 0.0, -0.89], [-1.259, 0.0, -0.89], [-7.553, -7.553, 0.0], [-7.553, -5.036, 0.0], [-5.036, -7.553, 0.0], [-5.036, -5.036, 0.0], [-5.036, -2.518, 0.0], [-2.518, -7.553, 0.0], [-2.518, -5.036, 0.0], [-2.518, -2.518, 0.0], [-7.553, -2.518, 0.0], [-7.553, -6.294, 0.89], [-7.553, -3.777, 0.89], [-5.036, -6.294, 0.89], [-5.036, -3.777, 0.89], [-5.036, -1.259, 0.89], [-2.518, -6.294, 0.89], [-2.518, -3.777, 0.89], [-2.518, -1.259, 0.89], [-7.553, -1.259, 0.89], [-3.777, -1.259, 1.78], [-6.294, -6.294, 1.78], [-1.259, -1.259, 1.78], [-3.777, -6.294, 1.78], [-3.777, -3.777, 1.78], [-6.294, -1.259, 1.78], [-8.812, -6.294, 1.78], [-8.812, -3.777, 1.78], [-6.294, -3.777, 1.78], [-6.294, -7.553, 2.67], [-6.294, -5.036, 2.67], [-3.777, -7.553, 2.67], [-3.777, -5.036, 2.67], [-3.777, -2.518, 2.67], [-8.812, -7.553, 2.67], [-8.812, -5.036, 2.67], [-1.259, -2.518, 2.67], [-6.294, -2.518, 2.67], [-2.518, -2.518, 3.561], [-2.518, 0.0, 3.561], [-7.553, -2.518, 3.561], [-2.518, -7.553, 3.561], [-2.518, -5.036, 3.561], [-5.036, -2.518, 3.561], [-7.553, -7.553, 3.561], [-7.553, -5.036, 3.561], [-5.036, -5.036, 3.561], [-2.518, -3.777, 4.452], [-5.038, -6.294, 4.454], [-2.519, -1.258, 4.452], [-7.556, -3.777, 4.452], [-7.553, -6.294, 4.452], [-2.515, -6.294, 4.452], [-5.034, -3.776, 4.452], [-5.032, -1.259, 4.452], [-7.554, -1.259, 4.452], [-6.296, -6.287, 5.346], [-3.774, -1.259, 5.343], [-8.814, -3.774, 5.345], [-6.295, -3.776, 5.336], [-8.813, -6.293, 5.344], [-1.26, -1.253, 5.343], [-3.775, -3.779, 5.343], [-3.774, -6.296, 5.341], [-6.294, -1.261, 5.338], [-6.295, -5.026, 6.23], [-6.295, -7.551, 6.224], [-6.294, -2.52, 6.224], [-8.815, -7.554, 6.225], [-1.26, 0.003, 6.236], [-1.255, -2.512, 6.23], [-3.775, -5.039, 6.23], [-8.81, -5.034, 6.231], [-3.78, -2.519, 6.225], [-5.038, -2.516, 7.116], [-2.522, -0.002, 7.127], [-7.552, -5.032, 7.125], [-2.516, -7.553, 7.133], [-7.555, -7.553, 7.113], [-5.035, -5.031, 7.121], [-7.55, -2.514, 7.128], [-2.517, -5.032, 7.131], [-2.518, -2.524, 7.12], [-5.046, -1.257, 7.99], [-5.026, -3.774, 7.996], [-7.549, -6.291, 7.999], [-7.553, -3.769, 8.005], [-2.515, -1.269, 8.001], [-5.04, -6.293, 8.004], [-2.522, -6.291, 8.01], [-7.551, -1.258, 8.023], [-2.526, -3.775, 8.022], [-3.798, -1.262, 8.882], [-6.269, -3.774, 8.9], [-8.787, -6.3, 8.911], [-3.804, -6.284, 8.931], [-6.282, -1.253, 8.938], [-3.79, -3.782, 8.946], [-1.27, -3.768, 8.936], [-6.297, -6.291, 8.933], [-1.255, -1.266, 8.95], [-3.816, -0.004, 9.7], [-6.259, -2.506, 9.723], [-3.812, -2.524, 9.712], [-6.264, 0.002, 9.727], [-3.791, -5.04, 9.749], [-6.263, -5.025, 9.726], [-8.783, -5.013, 9.748], [-1.289, -0.02, 9.771], [-1.268, -2.516, 9.788], [-2.449, -6.324, 11.381], [-7.285, -3.71, 11.458], [-3.014, -1.277, 11.499], [-7.104, -6.5, 12.926], [-2.544, -3.942, 13.322], [-0.938, -0.426, 13.71], [-6.015, -2.782, 14.444], [-4.947, -5.541, 14.71], [-8.58, -7.353, 15.345], [-3.419, -0.949, 16.246], [-1.19, -2.888, 15.743], [-6.974, -5.173, 17.012], [-3.088, -5.137, 16.991], [-4.933, -2.831, 18.012], [-7.297, -0.978, 17.821], [-4.927, -7.095, 18.63], [-2.181, -2.785, 19.619], [-8.755, -5.607, 19.449], [-5.982, -4.364, 20.386], [-4.796, -0.639, 20.304], [-7.513, -1.894, 21.578], [-3.419, -6.624, 21.155], [-3.556, -3.539, 22.204], [-8.426, -4.625, 22.876]]}}], "notes_on_the_results": {"notes": ["the search could add or remove atoms at the chemical potentials given, as if from a reservoir, and the interface energy includes what that gained; had the two crystals been their only source, with pure elements left over, the same cells would give 3.50 J/m², or less if those elements reacted in turn"]}, "run_times": ["structure search with the learned potential PET-MAD (229 atoms): 2,236 s on 16 vCPUs (AMD EPYC).", "r²SCAN relaxation in our DFT code (229 atoms): 276 s on 16 vCPUs (AMD EPYC).", "r²SCAN single point in our DFT code (229 atoms): 938 s on 16 vCPUs (Intel Xeon)."]}